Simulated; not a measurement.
{"formula": "CaYO2(O2)", "space_group": "Cm", "property": "piezoelectric response", "method": {"name": "r²SCAN, from the Berry phases and stresses of strained cells, the Born charges and the vibrations at Γ, at 0 K, with those charges from Berry phases, and with the electronic permittivity in HSE06, in its magnetic order", "program": "dft", "known_error": "In our tests of r²SCAN on three crystals like wurtzite, d₃₃ was 2 to 20% from the measured one, and a soft crystal's coefficients, or those whose electrons' and atoms' parts largely cancel, can be much further off; none of those tests was on a magnet."}, "notes": ["Perturbation theory here doesn't take r²SCAN with spin, so the electronic permittivity, on which k² and g rest in part, is HSE06's. In our tests HSE06's electronic permittivity was 5% below the measured one in MnO, and 7 to 25% below PBEsol+U's in four oxides.", "The coefficients are the independent ones of one domain, in Voigt's notation, with x along a and y in the plane of a and b. e is for a held strain, and d for a free crystal. Both change sign in the inverted crystal.", "The remaining notes are on the crystal's structure and ground state.", "Where the moments lie on non-metals, the gap in r²SCAN can be far narrower than a hybrid functional's.", "r²SCAN can choose the wrong magnetic order, or give one to a crystal that really has none."], "values": {"largest_longitudinal_e_C_per_m2": 0.2, "largest_longitudinal_d_pC_per_N": 2.5, "largest_shear_d_pC_per_N": 5.5, "size_of_hydrostatic_d_pC_per_N": 0.5, "largest_longitudinal_g_mV_m_per_N": 33.6, "largest_thickness_coupling_k2_percent": 0.4, "largest_shear_thickness_coupling_k2_percent": 1.2, "largest_clamped_film_e31f_C_per_m2": 0.39, "largest_harvesting_figure_GPa": 1.7, "e_C_per_m2": {"e11": -0.01, "e12": -0.02, "e13": 0.13, "e15": 0.21, "e24": 0.1, "e26": 0.03, "e31": 0.09, "e32": 0.04, "e33": -0.16, "e35": -0.11}, "d_pC_per_N": {"d11": 1.1, "d12": -1.6, "d13": 0.6, "d15": 5.4, "d24": 2.0, "d26": 2.5, "d31": 0.4, "d32": 0.7, "d33": -1.6, "d35": -2.1}, "elastic_constants_GPa": {"C11": 181, "C12": 97.9, "C13": 51.5, "C22": 151, "C23": 44.1, "C33": 114, "C44": 35.0, "C55": 45.7, "C66": 5.8, "C15": -15.1, "C25": 16.3, "C35": 13.7, "C46": 10.1}}, "structure": {"cell": {"a": 6.779, "b": 3.711, "c": 6.678, "beta": 96.44}, "sites": [["Ca", "2a", 0, 0, 0], ["Y", "2a", 0.3694, 0, 0.4048], ["O", "2a", 0.0413, 0, 0.3717], ["O", "2a", 0.3343, 0, 0.0804], ["O", "2a", 0.598, 0, 0.7319], ["O", "2a", 0.7768, 0, 0.6678]], "relaxed_in": "r²SCAN", "starting_structure": "a calculated one from the Alexandria database"}, "ground_state": {"method": "r²SCAN", "program": "dft", "energy_above_hull_meV_per_atom": 104, "magnetic_order": "antiferromagnetic"}, "notes_on_the_results": {"notes": ["The longitudinal e is largest in size along (x, y, z) = (−0.85, 0.00, 0.53), at +0.20 C/m². Of that, −0.19 comes from the electrons with the atoms held, and +0.39 from the atoms' shifts, to which the vibration at 152 cm⁻¹ (81% O and 15% Ca, by kinetic energy) gives +0.53.", "A plate's most nearly longitudinal thickness vibration has a coupling k² of up to 0.4%, with the plate's normal along (x, y, z) = (−0.01, 0.00, 1.00). Along it, the static permittivity with the cell held is 8.3, and the stiffness against stretching is 114 GPa. A shear thickness vibration's k² is up to 1.2%, with the normal along a. Its motion is along (x, y, z) = (0.11, 0.00, 0.99), with an e of 0.21 C/m² in size and a stiffness at zero field of 44.0 GPa. The static permittivity along that normal is 9.4.", "In a film that its substrate holds in the plane, the transverse coefficient e₃₁,f, which is the charge on its faces for a stretch in the plane, is up to 0.39 C/m² in size, with the film's normal along (x, y, z) = (−0.84, 0.00, 0.55). With that normal, e₃₁,f is −0.39 C/m² for a stretch along (x, y, z) = (0.55, 0.00, 0.84), against −0.03 for one across that. Of the −0.39, +0.10 comes from the electrons with the atoms held, and −0.49 from the atoms' shifts, which follow the vibration at 152 cm⁻¹ (81% O and 15% Ca, by kinetic energy). The harvesting figure e₃₁,f²/ε is up to 1.7 GPa, with the normal along (x, y, z) = (−0.83, 0.00, 0.55), where the film's relative permittivity is 10.2.", "In size, the largest longitudinal d is 2.5 pC/N, along (x, y, z) = (0.91, 0.00, 0.41). The largest voltage coefficient g of a plate with electrodes on its faces, which is d over the free crystal's permittivity, both along its normal, is 33.6 mV m/N, along (x, y, z) = (0.90, 0.00, 0.44). The largest shear coefficient of any cut is 5.5 pC/N in size, with the field along (x, y, z) = (−1.00, 0.00, 0.08), and the shear in a plane that contains the field. The hydrostatic coefficient, which is the polarisation that an equal pressure on all sides gives, is 0.5 pC/N in size.", "A comparison in PBEsol, on the crystal relaxed again, gave no result. In PBEsol the crystal has no gap, so it screens a steady field completely. That relaxation, and any run in PBEsol with phonons or Berry phases, count in this record's times, but not in its values."]}, "run_times": {"this_property": ["r²SCAN finite-difference Γ-point phonons with their ground state (12 atoms, 252 k-points, spin-polarised): 2.1 min on one H100 GPU.", "r²SCAN single point with Berry-phase polarisation, 17 runs (12 atoms, spin-polarised): from 21 s to 3.8 min (both of those: 360 k-points) on 4 vCPUs, summing to 30 min.", "r²SCAN single point with Berry-phase polarisation, 14 runs (12 atoms, spin-polarised): from 12 s to 93 s (both of those: 360 k-points) on 16 vCPUs, summing to 8.2 min.", "r²SCAN single point with Berry-phase polarisation, 3 runs (12 atoms, 588 k-points, spin-polarised): 3 to 4 s each on one H100 GPU, summing to 11 s.", "HSE06 single point (12 atoms, 48 k-points, spin-polarised): 17 s on 16 vCPUs (AMD EPYC).", "HSE06 DFPT permittivity and Born charges with their ground state (12 atoms, 48 k-points, further k-points of its own for the field's response, spin-polarised): 2.0 min on 32 vCPUs (AMD EPYC).", "PBEsol single point (12 atoms, 54 k-points, spin-polarised): 12 s on 4 vCPUs (AMD EPYC).", "PBEsol single point (12 atoms, 576 k-points, spin-polarised): 23 s on 16 vCPUs (AMD EPYC).", "PBEsol relaxation (12 atoms, 252 k-points, spin-polarised, 8 steps): 53 s on 16 vCPUs (AMD EPYC).", "PBEsol single point with band energies (12 atoms, 576 k-points, bands at 364 k-points, spin-polarised): 44 s on 16 vCPUs (AMD EPYC).", "Together these used 5.9 vCPU-hours and 2.3 min of an H100."]}}